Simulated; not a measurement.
{"formula": "Y2RhIr3Si4", "space_group": "P-4m2", "property": "Mössbauer parameters", "of": {"nucleus": "193Ir"}, "method": {"name": "r²SCAN", "program": "dft", "known_error": "These runs use's own PAW data, which differ from the ground state's."}, "notes": ["Spin–orbit coupling is left out, which can move the gradients at and beside Ir. In our tests it moved some heavy elements' by next to nothing, and Bi's in Bi₂Se₃ by over half."], "values": {"sites": {"Ir1": {"isomer_shift_mm_per_s": 0.05, "quadrupole_splitting_mm_per_s": -0.63, "Vzz_1e21_V_per_m2": -4.1, "asymmetry": 0, "Vzz_axis": "along c"}, "Ir2": {"isomer_shift_mm_per_s": -0.09, "quadrupole_splitting_mm_per_s": -0.45, "Vzz_1e21_V_per_m2": -2.9, "asymmetry": 0, "Vzz_axis": "along c"}, "Ir3": {"isomer_shift_mm_per_s": -0.09, "quadrupole_splitting_mm_per_s": -0.25, "Vzz_1e21_V_per_m2": -1.59, "asymmetry": 0, "Vzz_axis": "along c"}}, "mean_isomer_shift_mm_per_s": -0.04}, "structure": {"cell": {"a": 4.056, "c": 9.943}, "sites": [["Y", "2g", 0, 0.5, 0.2506], ["Rh", "1a", 0, 0, 0], ["Ir", "1b", 0.5, 0.5, 0], ["Ir", "1c", 0.5, 0.5, 0.5], ["Ir", "1d", 0, 0, 0.5], ["Si", "2g", 0, 0.5, 0.628], ["Si", "2g", 0, 0.5, 0.8728]], "relaxed_in": "r²SCAN", "starting_structure": "a guess, made by putting other elements into another crystal's structure, and relaxing or resizing it with learned potentials"}, "ground_state": {"method": "r²SCAN", "program": "dft", "energy_above_hull_meV_per_atom": 0, "magnetic_order": "none"}, "notes_on_the_results": {"notes": ["The parameters are for atoms at rest. Velocities are for the γ ray of 73 keV. The splitting has the sign of eQVzz, for the ground level's tabulated quadrupole moment Q of +751 mb (Stone, IAEA, INDC(NDS)-0833, 2021). A site's number counts its element's sites in the structure's order.", "By Löwdin's projections in the DFT code, Ir1's d orbitals hold 8.09 electrons, and dxy + dx²−y² − (dxz + dyz)/2 − dz² is −0.11, with z along the axis of Vzz; Ir2's d orbitals hold 8.10 electrons, and dxy + dx²−y² − (dxz + dyz)/2 − dz² is −0.14, with z along the axis of Vzz; Ir3's d orbitals hold 8.10 electrons, and dxy + dx²−y² − (dxz + dyz)/2 − dz² is −0.15, with z along the axis of Vzz. These counts move charge from anions to cations, so they compare only between sites with like neighbours, and to about 0.03 electron. A positive imbalance makes Vzz more positive, but uneven p orbitals, which aren't counted, often outweigh it.", "The isomer shift is against Ir metal, from the density at the nucleus by a straight line that is fitted to the measured shifts of 7 sites. So few sites make the known error itself unsure, and five of them are complex ions, which we calculated in salts of our own choice."]}, "run_times": {"this_property": ["r²SCAN single point with electric field gradients (10 atoms, 2,352 k-points): 70 s on 4 vCPUs (Intel Xeon).", "r²SCAN single point with electric field gradients on a coarser k-mesh as a check (10 atoms, 1,152 k-points): 66 s on 4 vCPUs (Intel Xeon).", "r²SCAN single point (10 atoms, 576 k-points): 37 s on 4 vCPUs (AMD EPYC).", "Together these used 12 vCPU-minutes."]}}